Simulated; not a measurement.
{"step": "Al(CH3CH(CH2)CH3)2(Me-amd)* → Al(CH3CH(CH2)CH3)2* + Me-amd*", "abbreviations": {"CH3CH(CH2)CH3": "isobutyl, C4H9", "Me-amd": "N,N'-dimethylacetamidinate, C4H9N2"}, "face": "θ-CuAl₂(101)", "about": "Part of a network of reactions for the thermal atomic layer deposition of CuAl2 on itself. The slab was cut from the crystal at rev-vdW-DF2's lattice (a = 6.044, c = 4.870 Å), and is 6.3 Å thick, with its lowest 42% of atoms held and Al and Cu outermost. In rev-vdW-DF2 its surface energy is 20% above that of the lowest face that was tried, (001), at chemical potentials midway between those of the film's equilibria with its two neighbouring solids. In rev-vdW-DF2's tests of this slab with Cl, CO and an adatom, a finer k-mesh than the energies' moved an energy of adsorption by up to 0.03 eV (2.5%), a wider cell (where the site was the same) by 0.01 eV (1.1%), and more held layers by 0.11 eV (10.4%), where the percentages are of those energies' mean size. By rev-vdW-DF2's static energies this ending would take up more Al even at the film's Al-poor limit, so a lone fragment here binds to a face that would probably be partly covered. The film is taken to be this form of the crystal, though it may grow in another, or be amorphous.", "method": "Plane-wave PAW DFT in our DFT code. rev-vdW-DF2 made the structures and vibrations, from starts that learned potentials proposed, and r²SCAN+rVV10, optB88-vdW and RPBE are single points on those structures. optB88-vdW is close kin to rev-vdW-DF2, so their agreement shows little, and RPBE has no dispersion, so it binds large fragments too weakly. A star marks what is adsorbed. Each fragment is alone in its cell on a clean face, where a film that grows is crowded and rough. Energies are electronic, with no zero-point energy unless they say so. The slab is Al64Cu32, with its lowest 40 atoms held, in a cell of 1.88 nm² by 25 Å, with a dipole correction. Its k-mesh is 2×2 shifted for structures and 2×2 shifted for energies, which are extrapolated from a Gaussian smearing of 0.2 eV. Each energy had a search for lower electronic states. rev-vdW-DF2's also tested for a magnet, and the other methods have spin only where it found one. Wavenumbers are with the slab held still, so by the reduced mass the stretch of a bond to one of its atoms is too low, by up to about half where that atom is much the lighter. Reactants and products are each at their lowest found, and apart, from runs that aren't among those timed here. Free molecules and solids were relaxed in rev-vdW-DF2 too, in cells and meshes of their own, and each method has one cutoff for them and the slab. Atoms count as bonded within 1.22 times the sum of their covalent radii plus 0.1 Å, and hollows of different stacking aren't told apart.", "search": "The learned potential PET-MAD began 32 scans, and refined the lowest, which it also tried at 24 other places. Another learned potential climbed from 32 copies of the lowest tops. DFT tried 3 of the lowest paths, and a lower one may exist. Moves between sites and conformers are taken to be faster than the step. One calculator jumped between all these structures, which is the likely cause of any warning on its trajectory's energy.", "known_errors": ["Against 15 barriers of small molecules on Ru, Rh, Ir and NiAl, derived from measurements (three are those of functionals that match molecular beams, one of them RPBE), the mean absolute error was 0.41 eV (46% of the mean size) in rev-vdW-DF2, 0.50 (55%) in r²SCAN+rVV10, 0.35 (39%) in optB88-vdW and 0.16 (18%) in RPBE. On average rev-vdW-DF2 put the 7 from the gas 0.56 eV (77%) too low, the 5 splittings on the surface 0.29 eV (31%) too low and the 3 recombinations 0.28 eV (22%) too high. In rev-vdW-DF2, 29 differences between them of over 0.2 eV (0.87 on average) were 58% off, and 86% had the right sign. So rev-vdW-DF2 missed our pass mark (0.2 eV and 25%, with differences under 50% off and 85% right in sign). RPBE met it. Trends between faces are barely tested. No measured case had a halogen, a precursor or a large ligand, or was on Mo or a silicide.", "In all 26 whole reactions that were checked against tabulated enthalpies (of metal halides, carbonyls and RuO₄), all four methods put the way from the gaseous precursor to the film too far uphill, by a mean 1.6 to 1.9 eV a molecule (47% to 57% of the mean size). Their spread doesn't show this error, and how it's shared among the steps is unknown.", "A random 162 steps were searched again on PET-MAD alone, about three times as hard and from another seed. In rev-vdW-DF2 its top was over 0.1 eV lower (about 14% of a typical barrier) in 24, and that much higher in 11. Only 10 of the lower ones were converged saddles that lead to the products, and those were at most 0.5 eV lower.", "As a test of the program alone, VASP made r²SCAN+rVV10 single points on the same structures for 1099 steps of smaller fragments without spin. Its barriers differed from our DFT code's by a mean 0.004 eV (0.6% of their mean size), and by at most 0.03."], "outcome": "The top is a saddle that was converged on DFT's forces, with a negative curvature along its mode. DFT relaxations from its two sides gave the structures before and after it. Those could stop at 0.05 eV/Å, so either may be a shelf and no true minimum.", "top_above_the_reactants_eV": {"rev-vdW-DF2": 0.27, "r²SCAN+rVV10": 0.31, "optB88-vdW": 0.28, "RPBE": 0.27, "range": "0.04 eV, 14% of their mean size (0.04 eV without RPBE)"}, "top_above_the_free_molecule_eV": {"rev-vdW-DF2": -1.31, "r²SCAN+rVV10": -1.48, "optB88-vdW": -1.46, "RPBE": 0.59, "range": "2.07 eV, 171% of their mean size (0.17 eV without RPBE)", "signs": "differ, but only by RPBE's"}, "reaction_energy_eV": {"rev-vdW-DF2": 0.04, "r²SCAN+rVV10": 0.08, "optB88-vdW": 0.08, "RPBE": -0.22, "range": "0.30 eV, 286% of their mean size (0.04 eV without RPBE)", "signs": "differ, but only by RPBE's"}, "rates": {"about": "By transition-state theory, at kT/h over the highest in free energy of the top and the two sides, with no tunnelling, diffusion or count of equivalent paths. Where two fragments meet, a constant is per site, and is to be multiplied by both coverages. The adsorbate's atoms vibrate harmonically on a rigid slab, with imaginary modes and those under 50 cm⁻¹ raised to that, which understates the entropy of what is loosely bound.", "°C": [200, 300, 400], "forward": {"rev-vdW-DF2_zero_point_change_to_the_top_eV": -0.04, "rev-vdW-DF2_prefactor_over_the_top_at_300_°C_per_s": "2.5e+13", "log10_rate_constant_per_s": {"rev-vdW-DF2": [10.9, 11.4, 11.7], "r²SCAN+rVV10": [10.5, 11.1, 11.5], "optB88-vdW": [10.9, 11.4, 11.7], "RPBE": [10.9, 11.4, 11.8], "range": [0.4, 0.3, 0.3], "range_without_RPBE": [0.4, 0.3, 0.2]}}, "backward": {"rev-vdW-DF2_zero_point_change_to_the_top_eV": -0.03, "rev-vdW-DF2_prefactor_over_the_top_at_300_°C_per_s": "2.9e+12", "log10_rate_constant_per_s": {"rev-vdW-DF2": [10.2, 10.6, 10.9], "r²SCAN+rVV10": [10.3, 10.7, 11.0], "optB88-vdW": [10.6, 10.9, 11.2], "RPBE": [7.5, 8.4, 9.0], "range": [3.1, 2.5, 2.2], "range_without_RPBE": [0.4, 0.3, 0.3]}}, "from_the_gas": {"about": "Of an ideal gas that is trapped at every collision, and then either leaves or takes this step, on 15 sites a nm².", "collisions_per_site_and_s_at_10_Pa": [5400.0, 4900.0, 4500.0], "log10_chance_per_collision": {"rev-vdW-DF2": [0.0, 0.0, 0.0], "r²SCAN+rVV10": [0.0, 0.0, 0.0], "optB88-vdW": [0.0, 0.0, 0.0], "RPBE": [-13.3, -12.1, -11.2], "range": [13.3, 12.1, 11.2], "range_without_RPBE": [0.0, 0.0, 0.0]}}}, "in_rev-vdW-DF2": {"apart": {"Al(CH3CH(CH2)CH3)2(Me-amd)*": "Al to 1 Cu; N to 1 Al", "Al(CH3CH(CH2)CH3)2*": "Al to 1 Al and 1 Cu", "Me-amd*": "N to 1 Al (×2)"}, "along_the_path": {"before": {"eV_against_the_top_on_the_structures_mesh": -0.07, "parting_Al1–N38_Å": 2.17, "bonded": "Al to 1 Al and 1 Cu; N to 1 Al (×2); C to 1 Al"}, "top": {"eV_against_the_top_on_the_structures_mesh": 0.0, "parting_Al1–N38_Å": 2.77, "bonded": "Al to 1 Al and 1 Cu; N to 1 Al (×2); C to 1 Al"}, "after": {"eV_against_the_top_on_the_structures_mesh": -0.24, "parting_Al1–N38_Å": 4.23, "bonded": "Al to 1 Al and 1 Cu; N to 1 Al; C to 1 Al; N to 1 Al and 1 Cu"}}, "at_the_top": {"bonds_to_the_slab_Å": {"Al1–Cu(s)": [2.42], "Al1–Al(s)": [3.14], "N32–Al(s)": [2.0], "C33–Al(s)": [2.43], "N38–Al(s)": [2.01]}, "own_bonds_Å": {"Al1–C2": 2.0, "C2–C5": 1.54, "C5–C7": 1.53, "C5–C11": 1.53, "Al1–C15": 2.0, "C15–C18": 1.54, "C18–C20": 1.53, "C18–C24": 1.53, "C28–N32": 1.45, "N32–C33": 1.32, "C33–C34": 1.49, "C33–N38": 1.35, "N38–C39": 1.45}, "bader_charge_e": -0.46, "bader_charges_e": {"Al1": 2.0, "C2": -0.66, "C5": 0.09, "C7": 0.01, "C11": 0.02, "C15": -0.65, "C18": 0.09, "C20": 0.02, "C24": 0.01, "C28": 0.34, "N32": -1.36, "C33": 0.98, "C34": 0.01, "N38": -1.38, "C39": 0.34}, "work_function_eV": {"clean": 4.58, "with_it": 3.96}, "d_band_centre_of_the_bonded_atoms_when_clean_eV": -3.3, "largest_move_of_a_slab_atom_Å": 0.54, "wavenumbers_cm-1": "91i 27 41 44 52 57 63 68 71 82 91 100 118 122 130 155 165 174 182 192 209 214 219 227 243 259 271 273 317 328 337 343 370 387 406 416 544 556 575 580 600 621 650 789 802 810 889 895 926 928 933 936 938 984 992 1005 1034 1044 1048 1082 1096 1109 1132 1137 1139 1147 1149 1180 1183 1210 1289 1294 1300 1302 1337 1343 1343 1356 1358 1368 1370 1384 1389 1412 1415 1418 1423 1424 1427 1429 1431 1436 1440 1443 1446 1447 1450 1459 1528 2829 2849 2880 2885 2888 2893 2904 2909 2919 2921 2922 2928 2946 2953 2953 2963 2967 2981 2981 2982 2985 2986 2988 2994 2996 3003 3065", "structure_Å": "Al1 0.00 0.00 2.08; C2 -1.89 0.13 2.70; H3 -2.51 0.49 1.85; H4 -2.29 -0.87 2.93; C5 -2.13 1.07 3.89; H6 -1.52 0.73 4.75; C7 -1.72 2.51 3.56; H8 -1.88 3.19 4.41; H9 -0.65 2.58 3.28; H10 -2.30 2.89 2.71; C11 -3.60 1.04 4.34; H12 -4.25 1.40 3.52; H13 -3.78 1.69 5.21; H14 -3.92 0.02 4.59; C15 1.37 0.18 3.53; H16 1.48 -0.83 3.98; H17 0.88 0.78 4.31; C18 2.76 0.77 3.25; H19 3.20 0.26 2.37; C20 3.72 0.56 4.43; H21 3.35 1.09 5.32; H22 4.73 0.93 4.20; H23 3.81 -0.51 4.70; C24 2.68 2.26 2.93; H25 3.67 2.68 2.71; H26 2.04 2.45 2.05; H27 2.25 2.81 3.78; C28 3.68 -2.73 2.47; H29 4.08 -3.76 2.51; H30 3.69 -2.30 3.48; H31 4.36 -2.14 1.85; N32 2.35 -2.69 1.89; C33 1.28 -3.05 2.58; C34 1.28 -3.72 3.91; H35 0.60 -3.21 4.61; H36 2.28 -3.76 4.35; H37 0.91 -4.75 3.79; N38 0.15 -2.76 1.90; C39 -1.12 -3.34 2.30; H40 -1.35 -3.13 3.36; H41 -1.14 -4.43 2.13; H42 -1.92 -2.89 1.70; Cu(s) 0.43 0.02 -0.30; Al(s) 1.23 -2.26 0.28"}}, "notes": ["Whatever has over nine atoms other than H is in a wider cell than the rest. Each energy is taken against its own cell's clean slab.", "In RPBE the reactant lies above the free molecule at this structure, so that method's rates here mean little.", "No barrier was sought between the gas and its adsorbed state."], "run_times": ["a search for a fragment's poses with the learned potential PET-MAD (138 atoms): 1,999 s on 16 vCPUs (AMD EPYC).", "a search for a step's saddles with the learned potential PET-MAD (138 atoms): 2,268 s on 16 vCPUs (Intel Xeon).", "rev-vdW-DF2 search for a saddle and its ends in our DFT code, with the learned potential PET-MAD choosing the steps, 2 runs (138 atoms): 642 to 3,683 s each on 16 vCPUs (Intel Xeon).", "rev-vdW-DF2 relaxation of a slab in our DFT code (96 atoms): 142 s on 16 vCPUs (Intel Xeon).", "rev-vdW-DF2 single point on a slab in our DFT code, with a search for lower electronic states, 3 runs (96 to 138 atoms): 40 to 200 s each on 16 vCPUs (AMD EPYC, Intel Xeon).", "r²SCAN+rVV10 single point on a slab in our DFT code, with a search for lower electronic states, 2 runs (96 to 138 atoms): 128 to 136 s each on 16 vCPUs (AMD EPYC, Intel Xeon).", "optB88-vdW single point on a slab in our DFT code, with a search for lower electronic states, 2 runs (96 to 138 atoms): 31 to 80 s each on 16 vCPUs (AMD EPYC, Intel Xeon).", "RPBE single point on a slab in our DFT code, with a search for lower electronic states, 2 runs (96 to 138 atoms): 27 to 50 s each on 16 vCPUs (AMD EPYC).", "searches for saddles and their ends with a learned potential, and not DFT (138 atoms): 31 s on one shared H100.", "rev-vdW-DF2 force constants of an adsorbate by finite differences in our DFT code, 7 runs (138 atoms): 957 to 1,662 s each on 16 vCPUs (AMD EPYC, Intel Xeon)."]}